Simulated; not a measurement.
{"formula": "BaRhO3", "space_group": "P6_3/mmc", "property": "phonon-limited electrical resistivity", "method": {"name": "An attempt at harmonic phonons and their coupling to each spin's electrons by linear response in PBEsol, without spin–orbit coupling", "program": "dft", "known_error": "It leaves out magnons and disorder of the spins, and in our tests it gave 0.24 to 0.79 times the measured resistivities of seven magnets that are ordered at 300 K, and Fe's current a polarisation of 21%, against 77% measured in a film (arXiv:2412.20531)."}, "notes": ["It's in PBEsol since we don't run r²SCAN's linear response on magnets.", "The remaining notes are on the crystal's structure and ground state.", "A real form can lie above another if it is made at high pressure or temperature. DFT can also misrank two forms, as r²SCAN puts rutile above anatase, and hcp Co above bcc.", "Without a U, r²SCAN can turn an insulating oxide or halide with moments into a metal.", "r²SCAN can give a metal moments that are too large, or that the real one lacks, and can choose the wrong order."], "caution": "Some of these results are doubtful; see the notes after them.", "structure": {"cell": {"a": 5.747, "c": 9.636}, "sites": [["Ba", "2a", 0, 0, 0], ["Ba", "2c", "1/3", "2/3", 0.25], ["Rh", "4f", "1/3", "2/3", 0.6138], ["O", "6g", 0.5, 0, 0], ["O", "6h", 0.8177, 0.6354, 0.25]], "relaxed_in": "r²SCAN", "starting_structure": "a measured one from the Crystallography Open Database"}, "values": {"resistivity_300K_microohm_cm": null}, "ground_state": {"method": "r²SCAN", "program": "dft", "energy_above_hull_meV_per_atom": 15, "magnetic_order": "ferromagnetic"}, "notes_on_the_results": {"notes": ["No value is given. PBEsol loses or turns 46% of its moments, so the response would be of another state than the ground state's. Either state may be the real one.", "Its moments change by 95% with the smearing and k-points of the linear response, so they are too fragile for it.", "The run wasn't on the structure given, but on the one to which it relaxes again in PBEsol.", "The remaining notes are on the crystal's structure and ground state.", "The crystal lies 15 meV per atom above another structure of this formula, one from our own calculations in space group Pnma.", "The Rh ions lie on a symmetry axis and, by a rough count from the net moment, may have their d level partly filled. Uniform strains that split it led to no clearly lower state, but no run started from a Jahn–Teller distortion that alternates from ion to ion. So r²SCAN could have missed a gap that needs such a distortion, or an order of the orbitals or charges.", "The ground state leaves out spin–orbit coupling, which is strong on Rh, and can change or remove the moments, and with them the order and any gap."]}, "run_times": {"this_property": ["PBEsol single point (20 atoms, 48 k-points, spin-polarised): 19 s on 4 vCPUs (Intel Xeon).", "PBEsol single point (20 atoms, 486 k-points, spin-polarised): 10 s on 16 vCPUs (AMD EPYC).", "PBEsol relaxation (20 atoms, 196 k-points, spin-polarised, 5 steps): 14 s on 16 vCPUs (AMD EPYC).", "PBEsol DFPT electron–phonon coupling with its ground state and Boltzmann resistivity, stopped early after an imaginary phonon (20 atoms, 6×6×6 k-mesh, 2×2×2 q-mesh, spin-polarised): 11 min on 60 vCPUs (Intel Xeon).", "Together these used 11 vCPU-hours."]}}